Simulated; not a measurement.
{"formula": "CaLa3Pt8", "space_group": "R3m", "property": "plasma frequency and Fermi velocity", "method": {"name": "r²SCAN", "program": "The DFT code and BoltzTraP2 26.3.1", "known_error": "In our tests on 28 metals, its plasma frequencies missed the measured ones by 13% in the median and were mostly too high, most of all in the magnets Fe and FeSn, at 1.7 and 2.6 times the measured."}, "notes": ["BoltzTraP2 interpolated the bands from 266 irreducible k-points. The sums over the Fermi surface are at 300 K, without spin–orbit coupling. The plasma frequency is Drude's, unscreened. All electrons are taken to have one mean free path λ, which isn't calculated. Correlations that make electrons heavier are left out."], "structure": {"cell": {"a": 5.502, "c": 26.968}, "sites": [["Ca", "3a", 0, 0, 0], ["La", "3a", 0, 0, 0.1234], ["La", "3a", 0, 0, 0.5025], ["La", "3a", 0, 0, 0.6291], ["Pt", "3a", 0, 0, 0.3142], ["Pt", "3a", 0, 0, 0.8138], ["Pt", "9b", 0.1662, 0.8338, 0.3968], ["Pt", "9b", 0.1664, 0.8336, 0.8976]], "relaxed_in": "r²SCAN", "starting_structure": "a calculated one from the Alexandria database"}, "values": {"plasma_frequency_eV": 3.22, "rms_fermi_velocity_1e5_m_per_s": 3.88, "resistivity_times_mean_free_path_1e-16_ohm_m2": 19.3, "lowest_plasma_frequency_eV": 3.17, "highest_plasma_frequency_eV": 3.3, "resistivity_times_mean_free_path_along_best_axis_1e-16_ohm_m2": 18.5, "resistivity_times_mean_free_path_along_worst_axis_1e-16_ohm_m2": 19.7}, "ground_state": {"method": "r²SCAN", "program": "dft", "energy_above_hull_meV_per_atom": 2, "magnetic_order": "none"}, "notes_on_the_results": {"notes": ["The plasma frequency is 3.17 eV in the ab plane and 3.30 along c, with a root mean square of 3.22. On their own k-mesh, these sums have 0.52 states per eV and atom at the Fermi level.", "The resistivity times λ is 19.7 × 10⁻¹⁶ Ω m² in the ab plane and 18.5 along c, with a harmonic mean of 19.3."]}, "run_times": {"this_property": ["r²SCAN single point with band energies (12 atoms, 196 k-points, bands at 42 k-points): 39 s on 4 vCPUs (AMD EPYC).", "r²SCAN single point with band energies, 4 runs (12 atoms, 196 k-points): from 21 s (bands at 98 k-points) to 54 s (bands at 320 k-points) on 16 vCPUs (AMD EPYC), summing to 2.9 min.", "BoltzTraP2, band interpolation and Boltzmann transport, 3 runs (12 atoms, 9 bands): from 4 s (98 irreducible k-points) to 5 s (266 irreducible k-points) on 4 vCPUs (AMD EPYC), summing to 14 s.", "Together these used 50 vCPU-minutes."]}}